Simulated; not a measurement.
{"formula": "CuN3", "space_group": "I4_1/amd", "property": "an insulator's band gap by Slater's half-occupation idea, a semilocal stand-in for GW", "method": {"name": "the DFT-1/2 method, starting from the crystal as relaxed in r²SCAN", "program": "VASP 6.6.1; Quantum ESPRESSO 7.5 for the free atoms' tabulated potentials", "run_in": "PBEsol-1/2", "in_general": "Ferreira, Marques and Teles's method (2008) adds to PBEsol the change in an atom's potential on losing half an electron, cut off to give the widest gap. It is self-consistent, without spin–orbit coupling. Against Tran and Blaha's measured gaps (2017), ours average 0.3 eV too wide for 32 semiconductors (at worst 1.0), and too narrow for five wide-gap oxides (0.5), seven wide-gap halides (1.0), and copper(I) oxide and halides (0.9). Quantum ESPRESSO's atomic code gives that change in the potential, and VASP the levels. Our own scripts trim the change, add it to the PAW data, choose the shells and radii, and find the band edges.", "caveats": ["The compounds of copper(I) that we compared with measurement have much Cu d at the top too. On average the gaps of three halides and an oxide came out 0.9 eV too narrow, and those of six chalcopyrites with S, Se or Te 0.3 eV.", "Its base functional and its rule for d shells were kept here partly because the alternatives overshot measured gaps further, and this crystal may have been among those compared."]}, "structure": {"origin_choice": 2, "cell": {"a": 8.355, "c": 5.779}, "sites": [["Cu", "8c", 0, 0, 0], ["N", "8d", 0, 0, 0.5], ["N", "16h", 0, 0.0562, 0.6864]], "relaxed_in": "r²SCAN", "starting_structure": "a measured one from the Crystallography Open Database"}, "values": {"band_gap_in_PBEsol-1/2_in_eV": 2.18, "excess_of_the_least_direct_gap_over_the_band_gap_in_PBEsol-1/2_in_eV": 0.03}, "notes_on_the_results": {"notes": ["Band gap in PBEsol-1/2, by VASP, on the structure that r²SCAN gave: 2.18 eV, indirect, from Γ to a point near k = (0, 0, 0.5). The least direct gap is 2.21 eV, at Γ. Here k is in the reciprocal axes of the conventional cell.", "In plain PBEsol, the valence top's projection on the atoms' orbitals is 59% Cu d and 35% N p. Half an electron was taken from Cu 3d. A quarter of an electron was taken from N 2p, since its atoms are bonded to corrected atoms and share the hole with them.", "The radii were scanned on a coarser k-mesh, where plain PBEsol gives a gap of 1.17 eV. With Cu 3d's potential cut off at 1.00, 1.17 and 1.36 Å, the gap is 2.07, 2.17 and 2.05 eV, against 1.20 without it, so 1.16 Å was taken, at the peak of a curve through those. With N 2p's potential cut off at 1.11, 1.30 and 1.52 Å, the gap is 2.15, 2.17 and 2.15 eV, against 1.98 without it, so 1.29 Å was taken, at the peak of a curve through those.", "With the correction, the projection is 54% Cu d and 40% N p at the valence top, and 72% N p and 13% Cu s at the conduction bottom. The compounds of copper(I) that we compared with measurement have much Cu d at the top too. On average the gaps of three halides and an oxide came out 0.9 eV too narrow, and those of six chalcopyrites with S, Se or Te 0.3 eV.", "Band gap in r²SCAN itself, by our DFT code in the ground state: 1.38 eV, direct, at Γ."]}, "run_times": {"this_calculation": ["VASP, PBEsol-1/2 ground state and band-edge search, with the coarser runs that choose the correction (16 atoms, 45 k-points): 8.9 min on 16 vCPUs (AMD EPYC)."]}}